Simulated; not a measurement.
{"formula": "CdS", "space_group": "P6_3mc", "property": "Bader charges", "method": {"name": "r²SCAN+rVV10, with Bader's analysis of the density", "program": "our DFT code", "known_error": "In our tests on over 100 crystals, our DFT code's and VASP's mean charges of an element differed by 0.01 e in the median, and by about 0.3 e at most, in perchlorates, where our DFT code's match a calculation with all the electrons."}, "notes": ["A Bader charge is not an oxidation state: in a salt it's usually smaller, and in an alloy it also counts how the atoms share the space.", "Our own script averages the atoms' charges, and gives any maximum of the density on a bond between two like atoms of a non-metal or metalloid to those atoms.", "The remaining notes are on the crystal's structure and ground state.", "A crystal with this formula and space group has been made, but this one began from another, predicted structure, and needn't have the same arrangement of atoms.", "The gap in r²SCAN+rVV10 is typically 20 to 30% too narrow, by our tests."], "structure": {"cell": {"a": 4.139, "c": 20.245}, "sites": [["Cd", "2a", 0, 0, 0], ["Cd", "2b", "1/3", "2/3", 0.1665], ["Cd", "2b", "1/3", "2/3", 0.8332], ["S", "2a", 0, 0, 0.1252], ["S", "2b", "1/3", "2/3", 0.2917], ["S", "2b", "1/3", "2/3", 0.9584]], "relaxed_in": "r²SCAN+rVV10", "starting_structure": "a calculated one from the Alexandria database"}, "values": {"mean_charges_e": {"Cd": 0.93, "S": -0.93}, "mean_basin_volumes_Å3": {"Cd": 20.5, "S": 29.6}}, "ground_state": {"method": "r²SCAN+rVV10", "program": "our DFT code", "energy_above_hull_meV_per_atom": 0, "magnetic_order": "none"}, "run_times": {"this_property": ["Our DFT code, r²SCAN+rVV10 single point with Bader charges (12 atoms, 162 k-points): 20 s on 4 vCPUs (AMD EPYC)."]}}